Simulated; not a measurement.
{"material": "amorphous Al₀.₆B₀.₄O₁.₅ on SiGe", "family": "amorphous insulators on silicon, germanium and other cubic channels", "design": {"channel": "SiGe", "host": "Al", "guest": "B", "share": 0.4, "nitrogen": 0}, "what": "one periodic stack of amorphous Al₀.₆B₀.₄O₁.₅ and SiGe(001), with two interfaces", "formula": "Al36B24Ge44O106Si44", "method": "A stack is periodic, with two abrupt interfaces on SiGe(001), and has no native oxide, interlayer, hydrogen or fixed charge. The insulator has just enough extra anions to take the electrons of the faces' cut bonds. The channel is an unstrained, ordered cell of eight atoms, and not a random alloy. The insulator was melted and quenched between the faces by the learned potential PET-MAD, with every mass set to 25 u, under restraints that keep the channel whole, its back bonds free of anions, the anions apart and the film unpolarised. Then r²SCAN relaxed it for up to about eight steps at one k-point, with the channel's inner planes held, and lined up the two sides by the potentials at their atoms. The insulator's edges are medians over 6 cells of the glass alone, which PET-MAD quenched and r²SCAN relaxed. They are from PBE0 with 1/ε∞ of exact exchange, in one snapshot of PET-MAD's zero-point and 300 K vibrations. The channel's edges are HSE06's at r²SCAN's lattice, with the valence edge raised as spin–orbit coupling raises r²SCAN's. The code is our DFT code, but for the channel's lattice and spin–orbit shift and the glass's ε∞, which are VASP's.", "check_against_measurements": {"summary": "This method failed its check, against internal photoemission from one group on 12 channels and photoemission from seven groups on silicon. Between channels, a change in the insulator's conduction edge over the channel's valence edge was 0.68 eV off (root mean square), where 0.5 was allowed and predicting no change gives 0.70. A change of insulator was 0.69 eV off for electrons, against 0.64, and 0.87 for holes, against 0.92. Without silica, both were about twice as far off as predicting no change. Against internal photoemission, the conduction edges of insulators other than silica lay 0.5 eV too low on silicon, on average, and 0.5 eV too high on germanium. Barriers for holes were 0.7 eV too high on average, and Al₂O₃'s and HfO₂'s on silicon 0.9 to 2.3 eV too high. Nine of the alloy channels weren't compared, SiGe among them. The channel's gap, which the barrier for electrons subtracts, is unchecked, as are the density, the permittivity and the bonds.", "properties": {}}, "caveats": ["The potential feels no long-range field, and it sets where the ions near the interface end up, and so the interface's dipole. Melting eight pairs again in r²SCAN moved their mean barriers by up to 0.7 eV, and the standard errors leave that out.", "A stack has a gap if r²SCAN gives it over 0.3 eV at its one k-point. The others are averaged in, and the mean is unsound if they are the majority.", "By our own rule, a cell is partly crystallised if its cations' strongest Bragg peak is over half a perfect crystal's. Glassy ones have 0.15 to 0.4 of it, and some lie between.", "The hybrid's gaps of these glasses can miss those of real films by about 2 eV either way. Silica's is 9.9 eV against a measured 8.9 (Afanas'ev and Stesmans, 2000)."], "this_stack": {"electron_barrier_ev": 2.49, "hole_barrier_ev": 4.953, "r2scan_gap_at_one_k_point_ev": 0.575}, "mean_of_all_stacks": {"electron_barrier_ev": 2.544, "hole_barrier_ev": 4.9, "percent_with_a_gap": 90.0}, "partly_crystallised": false, "strongest_bragg_peak_of_the_cations": 0.204, "mean_atom_of_the_channel_faces": {"bonds_to_insulator_anions": 2.062, "bonds_to_insulator_cations": 0.062, "bonds_along_the_face": 0.0, "share_with_under_four_bonds": 0.062}, "largest_force_left_ev_angstrom": 0.037, "quench_ps": 13.8, "structure_from_learned_potential": {"lattice_angstrom": [[11.106, 0.0, 0.0], [0.0, 11.106, 0.0], [0.0, 0.0, 31.905]], "sites_fractional": [["Si", 0.0243, 0.019, 0.4326], ["Ge", 0.2298, 0.2305, 0.4392], ["Si", 0.9747, 0.4782, 0.4362], ["Ge", 0.273, 0.7811, 0.4387], ["Si", 0.4734, 0.9924, 0.4276], ["Ge", 0.7707, 0.2608, 0.4409], ["Si", 0.5288, 0.5222, 0.4382], ["Ge", 0.7299, 0.7366, 0.433], ["Si", 0.1198, 0.3759, 0.395], ["Ge", 0.3651, 0.13, 0.3876], ["Si", 0.1253, 0.8752, 0.3918], ["Ge", 0.3832, 0.6274, 0.396], ["Si", 0.6222, 0.3755, 0.3951], ["Ge", 0.8854, 0.1277, 0.3916], ["Si", 0.6184, 0.8796, 0.3907], ["Ge", 0.8776, 0.6221, 0.3919], ["Si", 0.0058, 0.2548, 0.3482], ["Ge", 0.2427, 0.9986, 0.3463], ["Si", 0.003, 0.7486, 0.3494], ["Ge", 0.2488, 0.5027, 0.3519], ["Si", 0.5034, 0.2516, 0.3494], ["Ge", 0.7493, 0.0034, 0.3493], ["Si", 0.5015, 0.7492, 0.3485], ["Ge", 0.7465, 0.4979, 0.3489], ["Si", 0.1223, 0.125, 0.3046], ["Ge", 0.3778, 0.375, 0.3046], ["Si", 0.1223, 0.625, 0.3046], ["Ge", 0.3778, 0.875, 0.3046], ["Si", 0.6223, 0.125, 0.3046], ["Ge", 0.8778, 0.375, 0.3046], ["Si", 0.6223, 0.625, 0.3046], ["Ge", 0.8778, 0.875, 0.3046], ["Si", 0.0027, 0.0, 0.2611], ["Ge", 0.2472, 0.25, 0.2611], ["Si", 0.0027, 0.5, 0.2611], ["Ge", 0.2472, 0.75, 0.2611], ["Si", 0.5027, 0.0, 0.2611], ["Ge", 0.7472, 0.25, 0.2611], ["Si", 0.5027, 0.5, 0.2611], ["Ge", 0.7472, 0.75, 0.2611], ["Si", 0.1223, 0.375, 0.2176], ["Ge", 0.3778, 0.125, 0.2176], ["Si", 0.1223, 0.875, 0.2176], ["Ge", 0.3778, 0.625, 0.2176], ["Si", 0.6223, 0.375, 0.2176], ["Ge", 0.8778, 0.125, 0.2176], ["Si", 0.6223, 0.875, 0.2176], ["Ge", 0.8778, 0.625, 0.2176], ["Si", 0.0027, 0.25, 0.174], ["Ge", 0.2472, 0.0, 0.174], ["Si", 0.0027, 0.75, 0.174], ["Ge", 0.2472, 0.5, 0.174], ["Si", 0.5027, 0.25, 0.174], ["Ge", 0.7472, 0.0, 0.174], ["Si", 0.5027, 0.75, 0.174], ["Ge", 0.7472, 0.5, 0.174], ["Si", 0.1223, 0.125, 0.1305], ["Ge", 0.3778, 0.375, 0.1305], ["Si", 0.1223, 0.625, 0.1305], ["Ge", 0.3778, 0.875, 0.1305], ["Si", 0.6223, 0.125, 0.1305], ["Ge", 0.8778, 0.375, 0.1305], ["Si", 0.6223, 0.625, 0.1305], ["Ge", 0.8778, 0.875, 0.1305], ["Si", 0.9988, 0.0015, 0.0861], ["Ge", 0.2502, 0.2487, 0.0873], ["Si", 0.0061, 0.4923, 0.086], ["Ge", 0.2517, 0.747, 0.0874], ["Si", 0.5059, 0.9951, 0.0881], ["Ge", 0.7582, 0.2416, 0.0855], ["Si", 0.5091, 0.4933, 0.0885], ["Ge", 0.7488, 0.7492, 0.0861], ["Si", 0.1278, 0.3657, 0.0411], ["Ge", 0.392, 0.13, 0.0461], ["Si", 0.1169, 0.8667, 0.0451], ["Ge", 0.399, 0.6304, 0.0479], ["Si", 0.6235, 0.3637, 0.0444], ["Ge", 0.899, 0.1362, 0.0377], ["Si", 0.6176, 0.8697, 0.0428], ["Ge", 0.8851, 0.6224, 0.0433], ["Si", 0.0826, 0.2509, 0.979], ["Ge", 0.2456, 0.0079, 0.01], ["Si", 0.0369, 0.7164, 0.9997], ["Ge", 0.258, 0.5152, 0.0059], ["Si", 0.5264, 0.2283, 0.997], ["Ge", 0.7369, 0.018, 0.0028], ["Si", 0.5252, 0.725, 0.9917], ["Ge", 0.7331, 0.5094, 0.003], ["B", 0.9438, 0.3815, 0.6358], ["O", 0.9532, 0.5202, 0.7486], ["O", 0.7202, 0.685, 0.637], ["O", 0.7049, 0.9891, 0.7283], ["Al", 0.1333, 0.68, 0.8402], ["O", 0.9807, 0.8119, 0.5137], ["O", 0.9418, 0.7032, 0.6643], ["O", 0.0872, 0.4196, 0.5315], ["Al", 0.5798, 0.1644, 0.6383], ["O", 0.3797, 0.2832, 0.7218], ["O", 0.6494, 0.1381, 0.5879], ["O", 0.317, 0.3735, 0.8776], ["B", 0.0016, 0.7902, 0.7614], ["Al", 0.3231, 0.3278, 0.9327], ["B", 0.8445, 0.1244, 0.5235], ["B", 0.5186, 0.0998, 0.5034], ["Al", 0.7633, 0.3318, 0.6853], ["O", 0.0428, 0.311, 0.7947], ["O", 0.2936, 0.7338, 0.8246], ["O", 0.1918, 0.8176, 0.5804], ["O", 0.4632, 0.226, 0.8425], ["Al", 0.702, 0.8409, 0.6444], ["O", 0.7995, 0.0204, 0.5389], ["O", 0.218, 0.1767, 0.751], ["O", 0.4912, 0.0413, 0.6455], ["O", 0.579, 0.8528, 0.7608], ["O", 0.9732, 0.9496, 0.8663], ["O", 0.4918, 0.3018, 0.6376], ["O", 0.8446, 0.3799, 0.8819], ["Al", 0.4093, 0.3485, 0.5113], ["O", 0.7866, 0.9445, 0.958], ["O", 0.3029, 0.5918, 0.5463], ["B", 0.2034, 0.8848, 0.6161], ["B", 0.6911, 0.9734, 0.8537], ["O", 0.7918, 0.696, 0.9238], ["O", 0.5112, 0.6423, 0.5495], ["B", 0.6338, 0.8944, 0.7233], ["O", 0.6453, 0.85, 0.592], ["O", 0.9416, 0.5469, 0.9388], ["O", 0.2905, 0.4468, 0.6673], ["O", 0.4737, 0.4496, 0.4766], ["O", 0.2889, 0.2774, 0.4872], ["O", 0.5929, 0.0069, 0.829], ["O", 0.3223, 0.4916, 0.9538], ["Al", 0.7535, 0.4556, 0.8471], ["Al", 0.6597, 0.9855, 0.5626], ["O", 0.6169, 0.6136, 0.9863], ["B", 0.0909, 0.9406, 0.8782], ["O", 0.6093, 0.4245, 0.8514], ["O", 0.9183, 0.3537, 0.6776], ["B", 0.2925, 0.8456, 0.8585], ["O", 0.4394, 0.5704, 0.8822], ["O", 0.675, 0.2108, 0.78], ["Al", 0.0805, 0.4475, 0.7706], ["O", 0.6876, 0.4157, 0.6475], ["Al", 0.4648, 0.9281, 0.8012], ["B", 0.7596, 0.4645, 0.5583], ["Al", 0.4587, 0.4004, 0.8503], ["O", 0.6223, 0.1259, 0.9833], ["O", 0.7871, 0.0513, 0.8513], ["O", 0.3858, 0.8949, 0.449], ["Al", 0.867, 0.6417, 0.6159], ["Al", 0.4244, 0.3792, 0.6812], ["O", 0.7903, 0.7943, 0.4807], ["O", 0.1084, 0.9012, 0.6433], ["O", 0.5643, 0.8295, 0.9507], ["O", 0.5238, 0.4868, 0.7052], ["O", 0.0467, 0.0241, 0.7749], ["O", 0.3096, 0.9696, 0.9568], ["O", 0.7787, 0.5711, 0.7027], ["Al", 0.6161, 0.6729, 0.5882], ["O", 0.122, 0.1121, 0.4524], ["B", 0.5783, 0.7408, 0.7792], ["O", 0.6288, 0.6221, 0.452], ["O", 0.1927, 0.3879, 0.7325], ["O", 0.9718, 0.3039, 0.6059], ["Al", 0.7977, 0.0535, 0.6913], ["Al", 0.3274, 0.0524, 0.7427], ["O", 0.956, 0.2843, 0.957], ["Al", 0.4247, 0.6376, 0.8345], ["O", 0.9753, 0.6712, 0.8447], ["O", 0.897, 0.7481, 0.7792], ["B", 0.0591, 0.5279, 0.5169], ["O", 0.1101, 0.5432, 0.691], ["O", 0.3277, 0.9043, 0.7663], ["O", 0.3434, 0.7897, 0.8946], ["O", 0.9349, 0.5058, 0.6307], ["O", 0.5429, 0.0056, 0.5273], ["O", 0.8158, 0.3522, 0.8078], ["O", 0.1524, 0.5249, 0.813], ["O", 0.8003, 0.5838, 0.8125], ["O", 0.5191, 0.0959, 0.4609], ["B", 0.9915, 0.0023, 0.7391], ["O", 0.1584, 0.111, 0.9734], ["Al", 0.9562, 0.4027, 0.9202], ["Al", 0.9508, 0.5545, 0.6895], ["Al", 0.3303, 0.6204, 0.9188], ["O", 0.855, 0.4198, 0.5398], ["O", 0.1515, 0.6307, 0.9913], ["Al", 0.1003, 0.1595, 0.7968], ["O", 0.9769, 0.7521, 0.9552], ["O", 0.6613, 0.3833, 0.5653], ["O", 0.3898, 0.717, 0.9649], ["O", 0.0279, 0.5528, 0.4759], ["O", 0.4559, 0.2898, 0.9593], ["O", 0.3552, 0.6545, 0.7438], ["Al", 0.2691, 0.7613, 0.767], ["B", 0.8945, 0.6705, 0.8145], ["O", 0.7432, 0.3766, 0.7407], ["O", 0.51, 0.2198, 0.521], ["O", 0.5174, 0.7565, 0.8164], ["O", 0.9273, 0.9535, 0.4633], ["Al", 0.9785, 0.854, 0.6664], ["O", 0.3217, 0.0275, 0.6904], ["B", 0.9092, 0.0498, 0.8545], ["O", 0.989, 0.8736, 0.7268], ["O", 0.8311, 0.9307, 0.6556], ["Al", 0.9469, 0.3081, 0.8418], ["O", 0.4294, 0.5008, 0.8036], ["O", 0.6123, 0.6331, 0.763], ["B", 0.9016, 0.6624, 0.9372], ["O", 0.6845, 0.8752, 0.8769], ["O", 0.9154, 0.7486, 0.5805], ["B", 0.8969, 0.8541, 0.4869], ["O", 0.0583, 0.3738, 0.8774], ["O", 0.1773, 0.3241, 0.9512], ["B", 0.4177, 0.564, 0.5518], ["Al", 0.4089, 0.8564, 0.938], ["Al", 0.6544, 0.2381, 0.5443], ["O", 0.6093, 0.8342, 0.6879], ["Al", 0.3383, 0.1272, 0.8584], ["Al", 0.5505, 0.4227, 0.6052], ["Al", 0.2164, 0.7184, 0.5405], ["O", 0.4378, 0.4345, 0.56], ["O", 0.4547, 0.0761, 0.7746], ["O", 0.2123, 0.1451, 0.8316], ["O", 0.9382, 0.0796, 0.7127], ["O", 0.7497, 0.1998, 0.5006], ["O", 0.0651, 0.6351, 0.5427], ["O", 0.5376, 0.5701, 0.6256], ["B", 0.2284, 0.0657, 0.9324], ["O", 0.9685, 0.1517, 0.8422], ["O", 0.2215, 0.759, 0.4885], ["Al", 0.1842, 0.4542, 0.8633], ["O", 0.3071, 0.1492, 0.9131], ["O", 0.7133, 0.1809, 0.673], ["O", 0.3615, 0.9526, 0.8478], ["Al", 0.6456, 0.5586, 0.6696], ["O", 0.9485, 0.18, 0.53], ["Al", 0.7919, 0.5349, 0.7557], ["Al", 0.7187, 0.8352, 0.9276], ["Al", 0.9766, 0.3233, 0.5514], ["B", 0.2651, 0.2806, 0.7352], ["B", 0.3745, 0.0017, 0.6535], ["B", 0.7443, 0.3054, 0.7767], ["B", 0.1995, 0.4665, 0.6932], ["Al", 0.5578, 0.1505, 0.8065], ["O", 0.3159, 0.9368, 0.623], ["O", 0.1591, 0.8489, 0.8593], ["O", 0.8784, 0.377, 0.4513], ["O", 0.142, 0.0104, 0.9074], ["O", 0.7483, 0.5792, 0.5729], ["O", 0.1941, 0.6006, 0.8867], ["Al", 0.4698, 0.5539, 0.7518], ["O", 0.1106, 0.7515, 0.7747], ["B", 0.98, 0.7334, 0.5463]]}, "structure_after_r2scan": {"lattice_angstrom": [[11.106, 0.0, 0.0], [0.0, 11.106, 0.0], [0.0, 0.0, 31.905]], "sites_fractional": [["Si", 0.0257, 0.019, 0.4315], ["Ge", 0.2297, 0.2294, 0.4379], ["Si", 0.9756, 0.4808, 0.4339], ["Ge", 0.2751, 0.7823, 0.4371], ["Si", 0.474, 0.9908, 0.426], ["Ge", 0.776, 0.2659, 0.4379], ["Si", 0.5309, 0.5223, 0.4368], ["Ge", 0.7305, 0.7361, 0.4324], ["Si", 0.1213, 0.3755, 0.3947], ["Ge", 0.3659, 0.1298, 0.387], ["Si", 0.1263, 0.8741, 0.3916], ["Ge", 0.3837, 0.6281, 0.3958], ["Si", 0.6229, 0.3746, 0.3944], ["Ge", 0.8857, 0.1277, 0.3909], ["Si", 0.6201, 0.8781, 0.3906], ["Ge", 0.8775, 0.6247, 0.3909], ["Si", 0.0058, 0.2554, 0.3477], ["Ge", 0.2426, 0.9981, 0.3457], ["Si", 0.0037, 0.7498, 0.3484], ["Ge", 0.2499, 0.5027, 0.3511], ["Si", 0.5033, 0.2515, 0.3486], ["Ge", 0.7494, 0.0026, 0.3488], ["Si", 0.5015, 0.7493, 0.3481], ["Ge", 0.7471, 0.4975, 0.3482], ["Si", 0.1223, 0.125, 0.3046], ["Ge", 0.3778, 0.375, 0.3046], ["Si", 0.1223, 0.625, 0.3046], ["Ge", 0.3778, 0.875, 0.3046], ["Si", 0.6223, 0.125, 0.3046], ["Ge", 0.8778, 0.375, 0.3046], ["Si", 0.6223, 0.625, 0.3046], ["Ge", 0.8778, 0.875, 0.3046], ["Si", 0.0027, 0.0, 0.2611], ["Ge", 0.2472, 0.25, 0.2611], ["Si", 0.0027, 0.5, 0.2611], ["Ge", 0.2472, 0.75, 0.2611], ["Si", 0.5027, 0.0, 0.2611], ["Ge", 0.7472, 0.25, 0.2611], ["Si", 0.5027, 0.5, 0.2611], ["Ge", 0.7472, 0.75, 0.2611], ["Si", 0.1223, 0.375, 0.2176], ["Ge", 0.3778, 0.125, 0.2176], ["Si", 0.1223, 0.875, 0.2176], ["Ge", 0.3778, 0.625, 0.2176], ["Si", 0.6223, 0.375, 0.2176], ["Ge", 0.8778, 0.125, 0.2176], ["Si", 0.6223, 0.875, 0.2176], ["Ge", 0.8778, 0.625, 0.2176], ["Si", 0.0027, 0.25, 0.174], ["Ge", 0.2472, 0.0, 0.174], ["Si", 0.0027, 0.75, 0.174], ["Ge", 0.2472, 0.5, 0.174], ["Si", 0.5027, 0.25, 0.174], ["Ge", 0.7472, 0.0, 0.174], ["Si", 0.5027, 0.75, 0.174], ["Ge", 0.7472, 0.5, 0.174], ["Si", 0.1223, 0.125, 0.1305], ["Ge", 0.3778, 0.375, 0.1305], ["Si", 0.1223, 0.625, 0.1305], ["Ge", 0.3778, 0.875, 0.1305], ["Si", 0.6223, 0.125, 0.1305], ["Ge", 0.8778, 0.375, 0.1305], ["Si", 0.6223, 0.625, 0.1305], ["Ge", 0.8778, 0.875, 0.1305], ["Si", 0.9943, 0.0047, 0.0854], ["Ge", 0.2466, 0.2519, 0.0871], ["Si", 0.0035, 0.4942, 0.0862], ["Ge", 0.2486, 0.7499, 0.0873], ["Si", 0.5028, 0.9976, 0.0878], ["Ge", 0.7573, 0.244, 0.0849], ["Si", 0.503, 0.4998, 0.0883], ["Ge", 0.7427, 0.7548, 0.0862], ["Si", 0.1251, 0.3704, 0.0405], ["Ge", 0.3866, 0.1316, 0.0456], ["Si", 0.1133, 0.8702, 0.0442], ["Ge", 0.3924, 0.6341, 0.0461], ["Si", 0.6164, 0.3651, 0.0449], ["Ge", 0.8986, 0.1399, 0.0353], ["Si", 0.6151, 0.877, 0.0412], ["Ge", 0.8853, 0.6302, 0.0442], ["Si", 0.0691, 0.2578, 0.9795], ["Ge", 0.2384, 0.0133, 0.0093], ["Si", 0.0318, 0.7218, 0.9987], ["Ge", 0.2509, 0.5197, 0.0053], ["Si", 0.5184, 0.2317, 0.997], ["Ge", 0.7335, 0.0246, 0.0022], ["Si", 0.5154, 0.7347, 0.993], ["Ge", 0.7163, 0.5289, 0.0114], ["B", 0.955, 0.3842, 0.6326], ["O", 0.9667, 0.5225, 0.7458], ["O", 0.7213, 0.6858, 0.6377], ["O", 0.7093, 0.0011, 0.7265], ["Al", 0.1237, 0.6892, 0.8403], ["O", 0.9823, 0.8152, 0.5132], ["O", 0.9403, 0.7065, 0.6636], ["O", 0.0929, 0.4233, 0.5258], ["Al", 0.5799, 0.1648, 0.6339], ["O", 0.3774, 0.2818, 0.7185], ["O", 0.651, 0.1396, 0.5845], ["O", 0.3078, 0.3836, 0.878], ["B", 0.994, 0.8004, 0.7574], ["Al", 0.3127, 0.3336, 0.9331], ["B", 0.8483, 0.1266, 0.5212], ["B", 0.5216, 0.1002, 0.5011], ["Al", 0.7717, 0.3244, 0.6782], ["O", 0.0374, 0.3213, 0.7921], ["O", 0.2782, 0.7447, 0.8227], ["O", 0.194, 0.8159, 0.5789], ["O", 0.4474, 0.2395, 0.8418], ["Al", 0.7021, 0.8421, 0.6433], ["O", 0.8034, 0.0225, 0.5368], ["O", 0.2114, 0.1847, 0.7484], ["O", 0.4901, 0.0445, 0.6427], ["O", 0.5721, 0.8749, 0.7594], ["O", 0.9617, 0.9639, 0.8642], ["O", 0.4958, 0.3039, 0.6354], ["O", 0.8356, 0.3876, 0.8762], ["Al", 0.4107, 0.3485, 0.5092], ["O", 0.7779, 0.9563, 0.9553], ["O", 0.3068, 0.5917, 0.5451], ["B", 0.2054, 0.8838, 0.6141], ["B", 0.6769, 0.9841, 0.853], ["O", 0.7784, 0.7067, 0.9223], ["O", 0.5158, 0.6399, 0.5486], ["B", 0.633, 0.9097, 0.7221], ["O", 0.6488, 0.8499, 0.5904], ["O", 0.9167, 0.5489, 0.9384], ["O", 0.2966, 0.4503, 0.665], ["O", 0.4742, 0.4523, 0.4757], ["O", 0.2909, 0.2755, 0.4859], ["O", 0.5761, 0.0199, 0.8299], ["O", 0.315, 0.4976, 0.9526], ["Al", 0.7428, 0.469, 0.8431], ["Al", 0.6638, 0.9852, 0.5599], ["O", 0.6122, 0.6239, 0.9852], ["B", 0.0782, 0.9529, 0.8775], ["O", 0.6001, 0.4335, 0.8493], ["O", 0.9258, 0.3463, 0.6729], ["B", 0.2796, 0.8581, 0.8576], ["O", 0.4267, 0.5806, 0.8791], ["O", 0.6649, 0.2198, 0.7832], ["Al", 0.0913, 0.4548, 0.7699], ["O", 0.6912, 0.4179, 0.6451], ["Al", 0.4513, 0.9412, 0.8004], ["B", 0.7645, 0.4674, 0.5571], ["Al", 0.4478, 0.4166, 0.8497], ["O", 0.6188, 0.1344, 0.9833], ["O", 0.7732, 0.0615, 0.8497], ["O", 0.386, 0.8964, 0.4488], ["Al", 0.8672, 0.6429, 0.6143], ["Al", 0.4283, 0.3796, 0.6792], ["O", 0.7932, 0.7944, 0.48], ["O", 0.1111, 0.9011, 0.6415], ["O", 0.5544, 0.8393, 0.9502], ["O", 0.5225, 0.4884, 0.705], ["O", 0.04, 0.0331, 0.7718], ["O", 0.2985, 0.9756, 0.9551], ["O", 0.7816, 0.5637, 0.7046], ["Al", 0.6176, 0.6736, 0.5877], ["O", 0.1233, 0.1108, 0.452], ["B", 0.5616, 0.7603, 0.7756], ["O", 0.6318, 0.6203, 0.4517], ["O", 0.1982, 0.3976, 0.731], ["O", 0.9923, 0.3137, 0.6019], ["Al", 0.8003, 0.0558, 0.6871], ["Al", 0.322, 0.0609, 0.7396], ["O", 0.945, 0.2902, 0.9548], ["Al", 0.4113, 0.651, 0.8317], ["O", 0.9658, 0.681, 0.8403], ["O", 0.8891, 0.7617, 0.7753], ["B", 0.062, 0.533, 0.5131], ["O", 0.1136, 0.5474, 0.6857], ["O", 0.3192, 0.9135, 0.7636], ["O", 0.3353, 0.8006, 0.8923], ["O", 0.9356, 0.5087, 0.6301], ["O", 0.5461, 0.0062, 0.5253], ["O", 0.8071, 0.377, 0.7992], ["O", 0.1498, 0.5328, 0.8138], ["O", 0.7943, 0.5927, 0.8071], ["O", 0.5214, 0.0956, 0.4588], ["B", 0.9891, 0.0114, 0.7351], ["O", 0.1498, 0.1173, 0.9735], ["Al", 0.9408, 0.4077, 0.9183], ["Al", 0.9547, 0.5604, 0.6877], ["Al", 0.3221, 0.6278, 0.9185], ["O", 0.8621, 0.4254, 0.5395], ["O", 0.1425, 0.6325, 0.989], ["Al", 0.0922, 0.1684, 0.7936], ["O", 0.9642, 0.7529, 0.955], ["O", 0.6663, 0.3856, 0.5628], ["O", 0.382, 0.7237, 0.963], ["O", 0.0263, 0.5611, 0.4731], ["O", 0.4453, 0.293, 0.9596], ["O", 0.3365, 0.6581, 0.741], ["Al", 0.2586, 0.7708, 0.7643], ["B", 0.8858, 0.6818, 0.8095], ["O", 0.7507, 0.3534, 0.7328], ["O", 0.513, 0.2208, 0.5185], ["O", 0.4987, 0.7742, 0.813], ["O", 0.9279, 0.9567, 0.4628], ["Al", 0.9788, 0.8565, 0.663], ["O", 0.3205, 0.0341, 0.6875], ["B", 0.8954, 0.0613, 0.8517], ["O", 0.9853, 0.8837, 0.7228], ["O", 0.8326, 0.9315, 0.6527], ["Al", 0.943, 0.3201, 0.839], ["O", 0.4208, 0.513, 0.8014], ["O", 0.5892, 0.6559, 0.7581], ["B", 0.8846, 0.6675, 0.9369], ["O", 0.6714, 0.8847, 0.8756], ["O", 0.9218, 0.7494, 0.5802], ["B", 0.8987, 0.8561, 0.4859], ["O", 0.0484, 0.3837, 0.8763], ["O", 0.166, 0.329, 0.9508], ["B", 0.4214, 0.5626, 0.5502], ["Al", 0.4004, 0.8636, 0.9366], ["Al", 0.6575, 0.2404, 0.5411], ["O", 0.6105, 0.8469, 0.687], ["Al", 0.323, 0.1408, 0.8579], ["Al", 0.5552, 0.425, 0.603], ["Al", 0.2202, 0.7176, 0.5387], ["O", 0.4413, 0.4334, 0.5584], ["O", 0.4429, 0.0889, 0.7738], ["O", 0.1982, 0.1598, 0.8306], ["O", 0.9393, 0.0895, 0.7082], ["O", 0.7541, 0.2015, 0.4982], ["O", 0.0678, 0.6362, 0.5409], ["O", 0.5408, 0.5706, 0.6252], ["B", 0.2163, 0.0741, 0.9324], ["O", 0.9519, 0.1631, 0.8372], ["O", 0.2236, 0.7582, 0.487], ["Al", 0.176, 0.4645, 0.8648], ["O", 0.2946, 0.1579, 0.9126], ["O", 0.7159, 0.1776, 0.6662], ["O", 0.3445, 0.9656, 0.8459], ["Al", 0.649, 0.5566, 0.6703], ["O", 0.9515, 0.1831, 0.5282], ["Al", 0.8117, 0.5054, 0.755], ["Al", 0.7065, 0.8461, 0.9266], ["Al", 0.9852, 0.3276, 0.5475], ["B", 0.2638, 0.2864, 0.7326], ["B", 0.374, 0.0047, 0.6509], ["B", 0.7376, 0.3045, 0.7719], ["B", 0.2043, 0.474, 0.6897], ["Al", 0.5425, 0.163, 0.8071], ["O", 0.3179, 0.9359, 0.621], ["O", 0.1461, 0.8589, 0.8595], ["O", 0.8792, 0.3823, 0.4516], ["O", 0.1273, 0.0224, 0.907], ["O", 0.7512, 0.5817, 0.5726], ["O", 0.1827, 0.6115, 0.8873], ["Al", 0.459, 0.5659, 0.7488], ["O", 0.1017, 0.7596, 0.7702], ["B", 0.984, 0.7356, 0.5451]]}, "definitions": "The barrier for holes is the channel's valence edge less the insulator's, and that for electrons is the insulator's conduction edge less the channel's. By our own rule, the glass's valence edge passes over one filled level for every 20 anions, which in oxides usually puts it 0.2 to 0.7 eV under the highest, and with nitrogen can put it further. Its conduction edge passes over up to as many empty levels that are spread over fewer than ten atoms.", "run_times": ["r²SCAN and HSE06 on the channel's crystal in our DFT code (8 atoms): 40 s on 16 vCPUs (AMD EPYC).", "melt, quench and vibrations of the glass with PET-MAD, 6 runs (125 atoms): 1,230 to 2,895 s each on 4 vCPUs (AMD EPYC, Intel Xeon).", "r²SCAN relaxation of the glass in our DFT code, 6 runs (125 atoms): 151 to 278 s each on 16 vCPUs (AMD EPYC).", "levels of the glass in our DFT code, once with HSE06 and twice with dielectric-dependent PBE0, 6 runs (125 atoms): 172 to 465 s each on 16 vCPUs (AMD EPYC, Intel Xeon).", "melt and quench of the insulator on the channel with PET-MAD, 10 runs (254 atoms): 1,267 to 2,051 s each on 16 vCPUs (AMD EPYC).", "r²SCAN relaxation of the stack in our DFT code, 10 runs (254 atoms): 159 to 677 s each on 16 vCPUs (AMD EPYC, Intel Xeon)."]}